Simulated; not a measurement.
{"formula": "Ra2AmReO6", "space_group": "Fm-3m", "property": "relaxed structure and formation energy", "method": {"name": "r²SCAN", "program": "dft", "known_error": "On compounds of Pa to Cm in our tests, with or without rVV10, it missed over 50 measured formation enthalpies by 0.07 to 0.08 eV per atom and 147 volumes by 2.2% on average."}, "notes": ["DFT took every step of the relaxation. No distortion of lower symmetry was looked for, except any that an order of spins or orbitals brings, so the crystal may be unstable against one.", "The values with spin–orbit coupling rest on a further run, with no atom moved and the spins started along c. All the others leave it out. With Pa to Cm we haven't tested the coupling's effect on the formation energy against measurement, and it can differ much between functionals and between programs.", "The hull is built from a list of measured and predicted phases of these elements, in the same method. Most of those were relaxed by a learned potential and then loosely by DFT, which in a few left the potential's cell as it was.", "In our tests the cohesive energies of 22 transition metals missed by 0.4 eV per atom on average, and a compound carries its elements' errors in proportion.", "In our tests the cohesive energies of Th to Cm missed by up to 1 eV per atom.", "The density takes Am's mass number as 243.", "The states at the Fermi level are averaged over about 0.1 eV.", "Nearly all the compounds of Am and Ra from which the hull is built are copies of like elements' compounds, so a missing competing phase is likelier than usual.", "A partly filled 5f shell has several states in r²SCAN, and a calculation can end in one that is up to 0.1 eV per atom above the lowest, with another gap and another ranking of the magnetic orders. In our tests against measurement, r²SCAN bound trivalent americium too weakly, by about 0.8 eV for each Am atom, and tetravalent by 0.4. So it can make americium divalent where it really isn't.", "The moments on americium are the spins alone, without the orbital moment. In trivalent americium, the usual kind, the orbital moment cancels the spin, so americium may really have no moment.", "Radium and americium have no stable isotopes, so this crystal is radioactive.", "Without a U, r²SCAN can turn an insulating oxide or halide with moments into a metal.", "The magnetic orders were compared without spin–orbit coupling, which is strong on Re, and can change which is lowest.", "r²SCAN can give a metal moments that are too large, or that the real one lacks, and can choose the wrong order."], "structure": {"cell": {"a": 8.573}, "sites": [["Ra", "8c", 0.25, 0.25, 0.25], ["Am", "4a", 0, 0, 0], ["Re", "4b", 0.5, 0.5, 0.5], ["O", "24e", 0.2695, 0, 0]], "relaxed_in": "r²SCAN", "before_relaxation": {"source": "a guess, made by putting other elements into another crystal's structure, with its cell estimated from like compounds, by learned potentials and a fit to DFT's volumes", "space_group": "Fm-3m", "cell": {"a": 8.573}, "sites": [["Ra", "8c", 0.25, 0.25, 0.25], ["Am", "4a", 0, 0, 0], ["Re", "4b", 0.5, 0.5, 0.5], ["O", "24e", 0.2682, 0, 0]]}}, "values": {"formation_energy_eV_per_atom": -2.68, "energy_above_hull_meV_per_atom": 0, "cohesive_energy_eV_per_atom": 5.66, "band_gap_eV": 0.0, "states_at_fermi_level_per_eV_per_atom": 0.23, "unenhanced_sommerfeld_coefficient_mJ_per_K2_per_mol_of_atoms": 0.54, "density_g_per_cm3": 10.3, "volume_Å3_per_atom": 15.75, "magnetic_order": "antiferromagnetic", "kind_of_order_is_decided_in_this_method": true, "net_moment_μB_per_formula_unit": 0.0, "formation_energy_with_spin_orbit_eV_per_atom": -2.691, "band_gap_with_spin_orbit_eV": 0.0, "states_at_fermi_level_with_spin_orbit_per_eV_per_atom": 0.29, "dimensions_of_bonding": 3, "is_polar": false, "nearest_neighbours_Å": {"Re–O": 1.98, "Am–O": 2.31, "Ra–O": 3.04}, "neighbours": {"Ra": "12 O at 3.04 Å [RaO₁₂ cuboctahedron]", "Am": "6 O at 2.31 Å [AmO₆ octahedron]", "Re": "6 O at 1.98 Å [ReO₆ octahedron]", "O": "1 Re at 1.98 Å, 1 Am at 2.31 Å and 4 Ra at 3.04 Å"}, "shortest_distances_of_other_pairs_Å": {"Ra–Am": 3.71, "Ra–Re": 3.71}, "lowest_mixture_of_other_formulas": [{"formula": "Ra2ReO5", "space_group": "Pnma", "share_of_atoms": 0.565, "formation_energy_eV_per_atom": -2.497, "structure_is_by_analogy": true}, {"formula": "RaAmO3", "space_group": "R-3c", "share_of_atoms": 0.294, "formation_energy_eV_per_atom": -3.024, "structure_is_by_analogy": true}, {"formula": "Am7O12", "space_group": "R-3", "share_of_atoms": 0.112, "formation_energy_eV_per_atom": -3.207, "structure_is_by_analogy": true}, {"formula": "Re", "share_of_atoms": 0.029}], "energy_above_that_mixture_meV_per_atom": -22}, "notes_on_the_results": {"notes": ["Through its 12 O, Ra shares faces with 6 Ra, 4 Am and 4 Re, and corners with 12 Ra. Through its 6 O, Am shares faces with 8 Ra, and corners with 6 Re. Through its 6 O, Re shares faces with 8 Ra, and corners with 6 Am.", "The formation energy is relative to bcc Ra, distorted double hcp Am (antiferromagnetic in r²SCAN, unlike the real metal), hcp Re and O₂ molecules.", "Another structure of this formula, one built by analogy with a form of Ba₂NdReO₆, in space group Fm-3m too but with its atoms arranged differently, lies 10 meV per atom above the crystal.", "The relaxed crystal is itself among the listed phases, one built by analogy with a form of Ba₂SmReO₆.", "In its magnetic order, a distortion shifts atoms by up to 0.03 Å, which is averaged out in the structure that is given. Before that averaging, Am has 6 O (2 at 2.27 and 4 at 2.33 Å); Re has 6 O (4 at 1.96 and 2 at 2.01 Å).", "It has no gap, as the valence and conduction bands overlap, by at least 0.39 eV. r²SCAN puts the filled 5f levels of americium too high and the empty ones too low, which can close a gap.", "With spin–orbit coupling it has no gap, as the valence and conduction bands overlap by at least 0.13 eV. Without it there is none, as they overlap by at least 0.39 eV. The two overlaps come from different k-points, so a change in them needn't all be the coupling's."]}, "run_times": {"relaxation_and_ground_state": ["r²SCAN single point, 16 runs (spin-polarised): from 10 s (10 atoms, 5×5×5 k-mesh, light settings) to 93 s (20 atoms, 108 k-points, light settings) on 4 vCPUs (Intel Xeon), summing to 8.5 min.", "r²SCAN single point, 4 runs (spin-polarised): from 14 s (20 atoms, 108 k-points, light settings) to 63 s (20 atoms, 256 k-points) on 16 vCPUs, summing to 2.7 min.", "r²SCAN relaxation, 6 runs (spin-polarised): from 34 s (10 atoms, 6×6×6 k-mesh, 6 steps) to 5.2 min (40 atoms, 54 k-points, 8 steps) on 16 vCPUs (Intel Xeon), summing to 10 min.", "r²SCAN single point with band energies, 3 runs (20 atoms, 256 k-points, spin-polarised): from 43 s (bands at 14 k-points) to 2.5 min (bands at 258 k-points) on 16 vCPUs (Intel Xeon), summing to 4.2 min.", "r²SCAN single point with density of states (20 atoms, 64 k-points, 512-point k-mesh for the density of states, spin-polarised): 23 s on 16 vCPUs (Intel Xeon).", "r²SCAN+SOC single point with density of states (20 atoms, 64 k-points, 512-point k-mesh for the density of states): 6.6 min on 16 vCPUs (Intel Xeon).", "r²SCAN+SOC single point with band energies (20 atoms, 64 k-points, bands at 12 k-points): 5.0 min on 16 vCPUs (Intel Xeon).", "Together these used 8.4 vCPU-hours."]}}